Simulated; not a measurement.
{"formula": "TaVMo3", "space_group": "Cmcm", "property": "Bader charges", "method": {"name": "r²SCAN, with Bader's analysis of the density", "program": "our DFT code", "known_error": "In our tests on over 100 crystals, our DFT code's and VASP's mean charges of an element differed by 0.01 e in the median, and by about 0.3 e at most, in perchlorates, where our DFT code's match a calculation with all the electrons."}, "notes": ["Sites are numbered by element in the order of the structure's list, and are given only where an element's atoms differ by 0.05 e or more.", "A Bader charge is not an oxidation state: in a salt it's usually smaller, and in an alloy it also counts how the atoms share the space.", "Our own script averages the atoms' charges, and gives any maximum of the density on a bond between two like atoms of a non-metal or metalloid to those atoms.", "Electrons between the atoms, as in an electride, count as an atom's unless the density has a maximum there.", "The values leave out spin–orbit coupling."], "values": {"mean_charges_e": {"Ta": 0.44, "V": 0.69, "Mo": -0.38}, "charges_of_unlike_sites_e": {"Mo1": -0.2, "Mo2": -0.48, "Mo3": -0.45}, "mean_basin_volumes_Å3": {"Ta": 15.3, "V": 11.1, "Mo": 17.1}}, "structure": {"cell": {"a": 4.431, "b": 15.701, "c": 4.466}, "sites": [["Ta", "4c", 0, 0.0532, 0.25], ["V", "4c", 0, 0.2487, 0.25], ["Mo", "4c", 0, 0.4466, 0.25], ["Mo", "4c", 0, 0.6542, 0.25], ["Mo", "4c", 0, 0.8474, 0.25]], "relaxed_in": "r²SCAN", "starting_structure": "a calculated one from the Alexandria database"}, "ground_state": {"method": "r²SCAN", "program": "our DFT code", "energy_above_hull_meV_per_atom": 50, "magnetic_order": "none"}, "run_times": {"this_property": ["Our DFT code, r²SCAN single point with Bader charges (10 atoms, 576 k-points): 51 s on 4 vCPUs (AMD EPYC)."]}}